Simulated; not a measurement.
{"formula": "EuMnSbF", "space_group": "P4/nmm", "property": "lattice thermal conductivity", "of": {"temperature_K": 600}, "method": {"name": "the phonons' Boltzmann equation with three-phonon, four-phonon and isotope scattering but none by spins, and wave-like tunnelling between branches, on forces from r²SCAN", "program": "The DFT code, phono3py 4.13 and FourPhonon 1.3, with our own scripts for the force constants", "known_error": "In our tests near 300 K, some in PBEsol, crystals that were too anharmonic for this method or had imaginary modes came out at 0.3 to 4 times the measured value."}, "notes": ["Wavevectors q are in the reciprocal axes of the conventional cell.", "The values leave out spin–orbit coupling.", "The remaining notes are on the crystal's structure and ground state.", "r²SCAN can make the volume of a compound of divalent Eu 5% too small.", "r²SCAN puts europium's filled 4f states too high, so the real gap may be much wider than r²SCAN's.", "With spin–orbit coupling a gap in r²SCAN is usually too narrow, so it needn't be nearer the real one than the gap without.", "r²SCAN can choose the wrong magnetic order, or give one to a crystal that really has none."], "caution": "Some of these results are doubtful; see the notes after them.", "values": {"conductivity_W_per_m_K": null}, "structure": {"origin_choice": 2, "cell": {"a": 4.276, "c": 9.355}, "sites": [["Eu", "2c", 0.25, 0.25, 0.3578], ["Mn", "2a", 0.75, 0.25, 0], ["Sb", "2c", 0.25, 0.25, 0.818], ["F", "2b", 0.75, 0.25, 0.5]], "relaxed_in": "r²SCAN", "starting_structure": "a measured one from the Crystallography Open Database"}, "ground_state": {"method": "r²SCAN", "program": "dft", "energy_above_hull_meV_per_atom": 0, "magnetic_order": "antiferromagnetic", "kind_of_order_is_decided_in_this_method": false}, "notes_on_the_results": {"notes": ["The conductivity isn't settled, since in displacements as large as thermal motion's at 600 K the cubic forces are 31.6% of the harmonic ones, and we trust force constants of the lattice at rest only up to 30%. Its phonons' widths are on average 3.9% of their frequencies. The fitted force constants give no imaginary phonon.", "The solution itself came to 1.74 W/(m K), as a mean over directions. That and the figures below may be far off, and count as no values. In our tests, crystals that were too anharmonic mostly came out at 0.4 to 0.9 times their measured conductivities, but CuI at 4 times. The force constants were fitted to the forces in 90 randomly displaced supercells, without the long-range forces of Born charges, for which the crystal's gap in r²SCAN is too narrow.", "By direction, the solution came to 1.91 W/(m K) in the plane of a and b, and 1.42 along c.", "The forces are those of the antiferromagnetic state that was calculated, at 0 K. Its spins then have less symmetry than the crystal, so the fit averages the force constants over their domains, and misses the harmonic forces by 1.5%. Heat that the spins carry is left out, and so is their scattering of phonons. That scattering would lower the lattice's part, above all where the spins are disordered. In our test at 300 K, MnF₂, MnO and MnTe, and NiO and Fe₂O₃ with a U, came out at 0.7 to 1.4 times their measured conductivities, but Cr₂O₃ at 3.4 times.", "The heat capacity is 1.91 MJ/(m³ K). In displacements as large as classical thermal motion's, the cubic forces are 32% of the harmonic ones. The strongest bonds set that figure, which says little of a loosely held atom. Over all the modes, most of which carry little heat, the phonons' widths are on average 3.9% of their frequencies, and would be 2.4% without four-phonon scattering. Four-phonon collisions make 17% of the scattering of those that carry the heat.", "Half of the heat is carried by phonons below 48 cm⁻¹, and nine tenths below 108, in a spectrum that reaches 271. Half is carried by free paths of over 8.4 nm, in modes that hold 2.6% of the heat capacity. Half is carried by phonons that are faster than 1.7 km/s, and half by those that live longer than 4.4 ps. These medians follow whichever modes still carry the heat, so more scattering can raise them.", "By frequency, in steps of 20 cm⁻¹ from zero, the shares of the heat are 16, 25, 22, 19, 8, 3, 1, 1 and 2%, with 4% above 180. By branch, counted from the lowest at each wavevector, the first 6 carry 24, 16, 25, 6, 6 and 4%, and the other 18 together 19%.", "These are the 8 modes with the largest shares of the heat on this mesh of 1,183 wavevectors, each with its number of equivalent wavevectors, its frequency, speed and lifetime, and their joint share: branch 3 at q = (1/13, 0, 0), ×4, 22 cm⁻¹, 3.6 km/s, 35 ps, 4.7%; branch 3 at q = (0, 0, 1/7), ×2, 15 cm⁻¹, 2.9 km/s, 100 ps, 3.2%; branch 1 at q = (1/13, 0, 1/7), ×8, 13 cm⁻¹, 1.7 km/s, 65 ps, 3.1%; branch 3 at q = (1/13, 0, 1/7), ×8, 29 cm⁻¹, 3.6 km/s, 8.4 ps, 1.7%; branch 3 at q = (1/13, 1/13, 0), ×4, 30 cm⁻¹, 3.4 km/s, 16 ps, 1.6%; branch 1 at q = (1/13, 0, 0), ×4, 12 cm⁻¹, 2.0 km/s, 36 ps, 1.4%; branch 1 at q = (1/13, 1/13, 0), ×4, 19 cm⁻¹, 2.2 km/s, 37 ps, 1.4%; branch 2 at q = (1/13, 0, 1/7), ×8, 17 cm⁻¹, 2.1 km/s, 18 ps, 1.3%. The modes nearest Γ also stand for the longer waves that the mesh misses, so their shares, and those of the lowest frequencies, depend on the mesh. The four-phonon rates are sampled at random, so the lifetime and share of a mode that is scattered mostly that way can be far off.", "It would be 25% higher without four-phonon scattering, the same with one isotope of each element, and 2% lower by relaxation times, which treat every collision as resisting the flow. Tunnelling between modes gives 6% of it, or 0.11 W/(m K), which is left out of the shares of the heat above. Our own correction for the longest sound waves, which phono3py's mesh samples poorly, gives 9% of the conductivity. In grains of 100 nm, whose walls scatter every phonon, it is 1.44 W/(m K), or 83% as much. That includes 0.11 W/(m K) of tunnelling, which was calculated again with the walls' scattering added to the modes' widths. Of the heat in those grains, tunnelling aside, half is carried below 56 cm⁻¹ and nine tenths below 118, and the lowest three branches carry 58%. With tunnelling, the conductivity within such a grain is 1.60 W/(m K) along a, 1.60 along b and 1.12 along c. Tunnelling isn't calculated again for the mean values without four-phonon scattering and with one isotope of each element, but is held at 0.11 W/(m K).", "By the fitted force constants, the lowest optical mode at Γ is 70 cm⁻¹, moving the atoms mostly perpendicular to c, with 47% of its kinetic energy on Eu, 29% on Sb and 21% on Mn; and the lowest mode of the waves that double the cell, at Z, is 38 cm⁻¹, moving the atoms mostly perpendicular to c, with 76% of its kinetic energy on Eu and 13% on Sb. Under 40 cm⁻¹ the fit can be off by tens of cm⁻¹, and can hide a weak instability. A mode can be low because its atoms are heavy, so these shares needn't show which atom is held most loosely.", "A separate calculation of its harmonic spectrum, by frozen waves, found no imaginary mode at its own wavevectors.", "The remaining notes are on the crystal's structure and ground state.", "The magnetic order is undecided, since the lowest states are too close to rank with confidence.", "In its magnetic order, a distortion strains the crystal by up to 0.2%, which is averaged out in the structure that is given."]}, "run_times": {"this_property": ["Drawing of randomly displaced supercells: 1 s on 4 vCPUs (AMD EPYC).", "r²SCAN single point, 94 runs (spin-polarised): from 31 s (32 atoms, 3×3×3 k-mesh) to 2.6 min (40 atoms, 4×4×4 k-mesh) on 16 vCPUs, summing to 1.7 h.", "phono3py and FourPhonon, phonon Boltzmann transport with three-phonon scattering and randomly sampled four-phonon processes, after a fit of force constants to given forces (8 atoms, 1,183 three-phonon q-points): 2.2 min on 16 vCPUs (AMD EPYC).", "Together these used 28 vCPU-hours."]}}